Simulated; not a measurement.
{"formula": "Sr2RhIr3Si4", "space_group": "P-4m2", "property": "Mössbauer parameters", "of": {"nucleus": "193Ir"}, "method": {"name": "r²SCAN", "program": "dft", "known_error": "These runs use's own PAW data, which differ from the ground state's."}, "notes": ["Spin–orbit coupling is left out, which can move the gradients at and beside Ir. In our tests it moved some heavy elements' by next to nothing, and Bi's in Bi₂Se₃ by over half."], "values": {"sites": {"Ir1": {"isomer_shift_mm_per_s": 0.24, "quadrupole_splitting_mm_per_s": 2.38, "Vzz_1e21_V_per_m2": 15.5, "asymmetry": 0, "Vzz_axis": "along c"}, "Ir2": {"isomer_shift_mm_per_s": 1.34, "quadrupole_splitting_mm_per_s": -1.88, "Vzz_1e21_V_per_m2": -12.2, "asymmetry": 0.05, "Vzz_axis": "along c (towards a neighbouring Si)"}}, "mean_isomer_shift_mm_per_s": 0.98}, "structure": {"cell": {"a": 4.183, "c": 10.057}, "sites": [["Sr", "2g", 0, 0.5, 0.252], ["Rh", "1a", 0, 0, 0], ["Ir", "1b", 0.5, 0.5, 0], ["Ir", "2g", 0, 0.5, 0.6246], ["Si", "1c", 0.5, 0.5, 0.5], ["Si", "1d", 0, 0, 0.5], ["Si", "2g", 0, 0.5, 0.8779]], "relaxed_in": "r²SCAN", "starting_structure": "a calculated one from the Alexandria database"}, "ground_state": {"method": "r²SCAN", "program": "dft", "energy_above_hull_meV_per_atom": 73, "magnetic_order": "none"}, "notes_on_the_results": {"notes": ["The parameters are for atoms at rest. Velocities are for the γ ray of 73 keV. The splitting has the sign of eQVzz, for the ground level's tabulated quadrupole moment Q of +751 mb (Stone, IAEA, INDC(NDS)-0833, 2021). A site's number counts its element's sites in the structure's order.", "By Löwdin's projections in the DFT code, Ir1's d orbitals hold 8.10 electrons, and dxy + dx²−y² − (dxz + dyz)/2 − dz² is −0.23, with z along the axis of Vzz; Ir2's d orbitals hold 8.16 electrons, and dxy + dx²−y² − (dxz + dyz)/2 − dz² is +0.02, with z along the axis of Vzz. These counts move charge from anions to cations, so they compare only between sites with like neighbours, and to about 0.03 electron. A positive imbalance makes Vzz more positive, but uneven p orbitals, which aren't counted, often outweigh it.", "The isomer shift is against Ir metal, from the density at the nucleus by a straight line that is fitted to the measured shifts of 7 sites. So few sites make the known error itself unsure, and five of them are complex ions, which we calculated in salts of our own choice."]}, "run_times": {"this_property": ["r²SCAN single point with electric field gradients (10 atoms, 2,250 k-points): 2.5 min on 4 vCPUs (Intel Xeon).", "r²SCAN single point with electric field gradients on a coarser k-mesh as a check (10 atoms, 1,024 k-points): 84 s on 4 vCPUs (Intel Xeon).", "r²SCAN single point (10 atoms, 486 k-points): 32 s on 4 vCPUs (AMD EPYC).", "Together these used 18 vCPU-minutes."]}}